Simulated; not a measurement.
{"title": "The residual resistivity of amorphous Ni36Al24C40", "composition, at.%": {"Ni": 35.7, "Al": 24.3, "C": 40.0}, "series": ["The residual resistivity of amorphous Ni–Al–C with Ni:Al about 3:2", "The residual resistivity of amorphous Ni–Al–C with about 40 at.% C"], "method": "The Kubo–Greenwood formula, summed by our own script on the levels and velocities of plane-wave PAW DFT in VASP 6.6.1, in r²SCAN, PBEsol and LDA, all on structures that PBEsol relaxed at 520 eV on 2×2×2 k-points. Each method has one self-consistent run on each cell, on 8 other inequivalent k-points, at 400 eV, with a Gaussian smearing of 0.1 eV and the PBE PAW datasets C, Al and Ni. These cells have no spin, since PBEsol, begun with parallel moments, had kept none over 0.15 μB by the end of its relaxation, though its iterations can lose weak ones. A periodic cell conducts perfectly by itself, so each one's conductivity, as a mean over directions, was summed with an added scattering rate η of 0.1 to 0.5 eV (a Lorentzian's half width), and fitted to 1/(ρ + aη) + cη. The result is the cells' mean ρ, and the extrapolation is our own. The atoms are at rest, so it leaves out phonons, as well as grain boundaries, surfaces, spin–orbit coupling and localisation beyond the cell.", "structures found by": "Three glasses of 140 atoms in a cube were quenched on the learned potential PET-MAD-XS, which has no spin, with every mass set to 40 u. Each random packing was held at 4200 K for 4 ps, cooled to 1260 K at a fixed volume, in 20 ps, and then further at zero pressure. The learned potential PET-MAD relaxed its atoms, and PBEsol then relaxed those and its volume. That is a far faster quench than any real one, and a deposited film may be less dense, differently ordered, partly crystalline or of several phases.", "our tests": "We haven't tested the size of the glass's cell, or the speed of its quench.", "lab check": "This method missed its lab check on glasses. r²SCAN (or PBEsol, for one with moments) was off by a factor of 1.5 on average, where our limit for passing is 1.35, against the measured resistivities of 14 amorphous alloys of transition metals with Si, Al or N. It was too low for 12 of them, and sevenfold too low for the richest in Si. It also put two of Ti with Si in the wrong order, among three pairs that differ only in composition. All were of two elements, only one had N, and none had Cu, Ru, Rh, Ir, B, C, O or two transition metals.", "doubts": ["Some of these results are doubtful; see the notes after them."], "results": {"r²SCAN": {"the residual resistivity, in µΩ·cm": 298, "the same from each cell alone, µΩ·cm": [342, 270, 281], "the same from η of 0.2 to 0.6 eV, µΩ·cm": 300, "states at the Fermi level, per eV and atom": 0.29}, "PBEsol": {"the residual resistivity, in µΩ·cm": 282, "the same from each cell alone, µΩ·cm": [323, 259, 265], "the same from η of 0.2 to 0.6 eV, µΩ·cm": 284, "states at the Fermi level, per eV and atom": 0.31}, "LDA": {"the residual resistivity, in µΩ·cm": 281, "the same from each cell alone, µΩ·cm": [322, 257, 263], "the same from η of 0.2 to 0.6 eV, µΩ·cm": 283, "states at the Fermi level, per eV and atom": 0.31}}, "the methods' range, as % of their mean": 6, "each element's rough share of the states at the Fermi level within the atoms' spheres, in r²SCAN, %": {"Ni": 78, "Al": 5, "C": 17}, "the relaxed cells, in PBEsol": {"density, g/cm³": 5.08, "shortest and typical distance from an atom of the first element to the nearest of the second, Å": {"Al–Al": [2.59, 2.79], "Al–Ni": [2.24, 2.39], "Al–C": [1.95, 2.05], "Ni–Ni": [2.33, 2.47], "Ni–C": [1.77, 1.9], "C–C": [1.27, 1.38]}}, "the first cell": {"vectors, Å": [[11.406, 0.0, 0.0], [0.0, 11.406, 0.0], [0.0, 0.0, 11.406]], "atoms, Å": [["C", 6.21, 10.94, 1.75], ["C", 7.53, 4.19, 7.5], ["C", 6.3, 7.27, 2.73], ["C", 0.3, 3.69, 4.14], ["C", 8.41, 5.33, 2.61], ["C", 8.96, 10.48, 5.59], ["C", 10.09, 2.71, 1.47], ["C", 7.61, 1.55, 3.77], ["C", 5.91, 0.2, 6.82], ["C", 1.73, 5.39, 1.26], ["C", 8.46, 2.22, 6.13], ["C", 6.56, 0.69, 4.29], ["C", 7.6, 8.62, 9.61], ["C", 7.36, 4.56, 1.99], ["C", 11.0, 7.81, 11.25], ["C", 3.17, 2.23, 6.73], ["C", 1.51, 5.83, 8.91], ["C", 2.01, 10.56, 7.27], ["C", 3.21, 9.2, 2.98], ["C", 1.92, 9.73, 11.18], ["C", 2.32, 6.55, 0.71], ["C", 3.77, 1.47, 5.69], ["C", 0.57, 6.79, 8.6], ["C", 7.62, 10.52, 5.25], ["C", 10.36, 0.82, 8.52], ["C", 2.55, 11.28, 8.29], ["C", 11.23, 1.72, 5.8], ["C", 4.15, 7.74, 8.38], ["C", 9.55, 3.97, 9.9], ["C", 5.45, 2.35, 9.1], ["C", 6.61, 0.06, 5.59], ["C", 4.86, 8.4, 0.53], ["C", 3.7, 9.31, 4.25], ["C", 6.57, 7.35, 6.84], ["C", 8.43, 3.14, 7.23], ["C", 1.75, 2.15, 2.62], ["C", 4.19, 9.42, 5.42], ["C", 8.08, 2.52, 4.78], ["C", 9.68, 10.65, 2.31], ["C", 3.29, 7.93, 9.36], ["C", 1.15, 8.26, 5.1], ["C", 8.36, 9.33, 8.72], ["C", 0.95, 2.44, 3.78], ["C", 10.53, 1.8, 0.55], ["C", 7.31, 3.39, 1.14], ["C", 1.25, 0.04, 4.4], ["C", 5.57, 10.7, 7.78], ["C", 5.09, 1.51, 10.12], ["C", 6.86, 8.4, 3.26], ["C", 9.98, 9.49, 5.23], ["C", 4.27, 2.33, 4.68], ["C", 7.38, 6.83, 5.91], ["C", 1.6, 7.08, 5.51], ["C", 0.66, 1.33, 4.68], ["C", 2.0, 2.7, 7.25], ["C", 10.13, 4.73, 10.83], ["Al", 6.53, 6.17, 0.85], ["Al", 10.11, 4.1, 2.84], ["Al", 9.32, 1.19, 2.7], ["Al", 5.73, 5.35, 3.21], ["Al", 8.8, 9.25, 3.48], ["Al", 3.8, 3.62, 9.86], ["Al", 0.45, 7.2, 1.67], ["Al", 4.07, 6.8, 11.07], ["Al", 4.58, 3.91, 1.07], ["Al", 6.63, 9.09, 0.03], ["Al", 1.52, 7.72, 10.56], ["Al", 5.81, 6.48, 8.52], ["Al", 11.17, 8.6, 8.51], ["Al", 11.16, 5.51, 5.14], ["Al", 2.97, 11.08, 5.51], ["Al", 1.13, 2.89, 10.57], ["Al", 3.68, 4.34, 6.87], ["Al", 5.15, 8.85, 7.02], ["Al", 2.55, 5.46, 4.71], ["Al", 6.31, 4.79, 5.92], ["Al", 4.82, 0.95, 2.28], ["Al", 3.92, 9.7, 10.84], ["Al", 10.43, 4.27, 7.81], ["Al", 9.5, 6.5, 0.48], ["Al", 8.5, 7.16, 8.09], ["Al", 0.51, 10.03, 5.74], ["Al", 9.66, 0.71, 6.58], ["Al", 7.94, 0.57, 10.71], ["Al", 4.28, 7.61, 2.24], ["Al", 1.64, 9.72, 1.77], ["Al", 7.65, 4.55, 9.59], ["Al", 11.37, 9.92, 10.81], ["Al", 1.98, 0.24, 10.65], ["Al", 9.54, 7.51, 5.39], ["Ni", 10.63, 6.58, 7.24], ["Ni", 11.04, 1.11, 10.24], ["Ni", 0.34, 10.93, 8.25], ["Ni", 11.15, 8.49, 3.76], ["Ni", 1.92, 5.14, 10.67], ["Ni", 4.92, 1.76, 7.35], ["Ni", 4.52, 10.07, 1.8], ["Ni", 9.86, 6.49, 2.9], ["Ni", 3.34, 5.44, 2.47], ["Ni", 3.7, 1.76, 0.04], ["Ni", 4.32, 11.38, 9.17], ["Ni", 2.06, 7.58, 3.48], ["Ni", 2.55, 1.68, 8.84], ["Ni", 0.02, 11.0, 2.92], ["Ni", 6.27, 2.82, 11.08], ["Ni", 7.55, 6.87, 10.29], ["Ni", 6.58, 10.25, 3.63], ["Ni", 3.48, 5.84, 8.82], ["Ni", 0.69, 3.49, 6.09], ["Ni", 5.9, 2.48, 3.78], ["Ni", 4.44, 4.19, 4.63], ["Ni", 9.96, 3.13, 5.08], ["Ni", 5.69, 4.01, 8.22], ["Ni", 2.09, 3.52, 1.26], ["Ni", 9.44, 9.3, 7.14], ["Ni", 2.47, 0.34, 2.78], ["Ni", 5.53, 5.13, 10.47], ["Ni", 9.39, 2.39, 8.88], ["Ni", 0.85, 5.21, 3.0], ["Ni", 10.27, 9.03, 1.47], ["Ni", 7.14, 1.56, 1.64], ["Ni", 3.51, 2.68, 3.0], ["Ni", 1.73, 4.01, 8.53], ["Ni", 11.35, 4.72, 0.78], ["Ni", 8.68, 5.38, 6.24], ["Ni", 2.18, 9.54, 9.07], ["Ni", 10.28, 6.32, 9.64], ["Ni", 1.6, 5.85, 6.89], ["Ni", 9.4, 8.59, 10.47], ["Ni", 0.25, 2.0, 7.85], ["Ni", 9.51, 10.76, 9.26], ["Ni", 10.02, 11.37, 0.6], ["Ni", 8.72, 2.76, 0.0], ["Ni", 6.66, 10.32, 9.27], ["Ni", 7.7, 6.73, 4.08], ["Ni", 0.9, 1.33, 1.1], ["Ni", 7.95, 10.55, 1.41], ["Ni", 7.78, 4.21, 4.03], ["Ni", 7.96, 7.9, 1.64], ["Ni", 5.65, 0.15, 11.37]]}, "notes_on_the_results": {"doubts": ["Up to 52 of a cell's light atoms ended within 1.6 Å of another, and so are bonded to each other.", "A relaxation stopped early, with forces of up to 0.54 eV/Å and pressures of up to 0.3 GPa."]}, "run_times": ["melting and quenching, on the learned potential PET-MAD-XS, 3 runs (140 atoms): 1,564 to 1,583 s each on 4 vCPUs (AMD EPYC).", "relaxations with the learned potential PET-MAD, and not DFT, 3 runs (140 atoms): 44 to 88 s each on 4 vCPUs (AMD EPYC).", "PBEsol test for moments, in VASP, 3 runs (140 atoms): 350 to 546 s each on 32 vCPUs (AMD EPYC, Intel Xeon).", "PBEsol relaxation, in VASP, 12 runs (140 atoms): 1,068 to 2,018 s each on 32 vCPUs (AMD EPYC, Intel Xeon).", "r²SCAN single point with optical matrix elements, in VASP, 3 runs (140 atoms): 868 to 888 s each on 32 vCPUs (AMD EPYC, Intel Xeon).", "PBEsol single point with optical matrix elements, in VASP, 3 runs (140 atoms): 662 to 1,186 s each on 32 vCPUs (AMD EPYC).", "LDA single point with optical matrix elements, in VASP, 3 runs (140 atoms): 564 to 726 s each on 32 vCPUs (AMD EPYC)."]}